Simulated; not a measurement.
{"step": "Rh(EtCp)(CO)2* → Rh(EtCp)(CO)* + CO*", "covered_by": "O*, 16 in the cell, or 10.2 a nm²", "abbreviations": {"EtCp": "ethylcyclopentadienyl, C7H9"}, "face": "Rh(111)", "about": "Part of a network of reactions for the thermal atomic layer deposition of Rh on itself. The slab was cut from the crystal at rev-vdW-DF2's lattice (a = 3.811 Å), and is 6.6 Å thick, with its lowest 50% of atoms held. In rev-vdW-DF2's tests of this slab with Cl, CO and an adatom, a finer k-mesh than the energies' moved an energy of adsorption by up to 0.01 eV (0.6%), a wider cell (where the site was the same) by 0.04 eV (2.1%), and more held layers by 0.06 eV (3.0%), where the percentages are of those energies' mean size. The clean slab has no moment in rev-vdW-DF2, but r²SCAN+rVV10 has a magnetic state that is 3 meV an atom lower, which isn't used.", "method": "Plane-wave PAW DFT in our DFT code. rev-vdW-DF2 made the structures and vibrations, from starts that learned potentials proposed, and r²SCAN+rVV10, optB88-vdW and RPBE are single points on those structures. optB88-vdW is close kin to rev-vdW-DF2, so their agreement shows little. RPBE has no dispersion, so it binds large fragments too weakly, to the slab and to each other. A star marks what is adsorbed. Energies are electronic, with no zero-point energy unless they say so. PET-MAD ran with D3 dispersion. The slab is Rh100, with its lowest 50 atoms held, in a cell of 1.57 nm² by 25 Å, with a dipole correction. Its k-mesh is 2×2 shifted for structures and 3×3 for energies, which are extrapolated from a Gaussian smearing of 0.2 eV. Each energy had a search for lower electronic states. rev-vdW-DF2's also tested for a magnet, and the other methods have spin only where it found one. In a bond or a structure the slab's atoms are marked (s) and the layer's (l), and z is from the slab's highest atom under the layer alone. Atoms count as bonded within 1.22 times the sum of their covalent radii plus 0.1 Å, and hollows of different stacking aren't told apart. Wavenumbers are with the slab held still, so by the reduced mass the stretch of a bond to one of its atoms is too low, by up to about half where that atom is much the lighter. The layer is held still too, so the stretch of a heavy atom's bond to one of its light atoms can be several times too low. The layer's copies are spectators, and whatever the equation names is added to them. Every structure has that same count, which stay whole on the slab but are arranged anew, and its energy is taken against the layer alone, as its own search arranged it, which needn't be the lowest way. What is added can squeeze the spectators into the rest of a small cell, which can cost more than on a wide face at this coverage. Only a metal atom that is added, bare or in a complex, may bond to spectators, and not if one of its ligands is their like. Any other bond to one counts as another species, and so as another step. Whether such a layer would form, or last at a process's temperature, isn't tested here. Each reactant and product is at its lowest found, in a cell of its own with the whole layer. But Rh(EtCp)(CO)2* was sought by landing the free molecule, so a lower form may lie behind a barrier. A path may pass through such a form, and the values still count from the given one.", "the_layer_alone_in_rev-vdW-DF2": {"copies_by_their_bonds": {"O to 3 Rh": 16}}, "search": "The learned potential PET-MAD began 18 scans and 40 guesses with the bonds half made, tried tops in 80 further arrangements of the spectators, and refined the lowest. DFT tried 3 of its lowest paths, and a lower one may exist. Moves between sites, of the spectators too, are taken to be faster than the step.", "known_errors": ["Against 15 barriers of small molecules on Ru, Rh, Ir and NiAl, derived from measurements (three are those of functionals that match molecular beams, one of them RPBE), the mean absolute error was 0.41 eV (46% of the mean size) in rev-vdW-DF2, 0.50 (55%) in r²SCAN+rVV10, 0.35 (39%) in optB88-vdW and 0.16 (18%) in RPBE. On average rev-vdW-DF2 put the 7 from the gas 0.56 eV (77%) too low, the 5 splittings on the surface 0.29 eV (31%) too low and the 3 recombinations 0.28 eV (22%) too high. In rev-vdW-DF2, 29 differences between them of over 0.2 eV (0.87 on average) were 58% off, and 86% had the right sign. So rev-vdW-DF2 missed our pass mark (0.2 eV and 25%, with differences under 50% off and 85% right in sign). RPBE met it. Trends between faces are barely tested. No measured case had a halogen, a precursor or a large ligand, or was on Mo or a silicide.", "In all 26 whole reactions that were checked against tabulated enthalpies (of metal halides, carbonyls and RuO₄), all four methods put the way from the gaseous precursor to the film too far uphill, by a mean 1.6 to 1.9 eV a molecule (47% to 57% of the mean size). Their spread doesn't show this error, and how it's shared among the steps is unknown.", "That check is of clean faces. Among spectators only two values were checked, water's binding among O on Ru and CO's barrier to burning among O on Rh (with 0.44 of a layer, against the measured 0.5), and the mean absolute error was 0.18 eV (20% of the mean size) in rev-vdW-DF2, 0.33 (37%) in r²SCAN+rVV10, 0.18 (21%) in optB88-vdW and 0.27 (30%) in RPBE. These are too few for a pass.", "A lower arrangement may exist. A fragment that is no step's reactant has seldom had such a start.", "Of 161 random states and tops on covered faces, a search twice as long from another seed found one lower by over 0.1 eV for 29 (18%), by 1.12 eV at most, and only a higher one for 25. It found one for 1 of the 2 that had none.", "In 14 random cases with no spin in the narrower cells, VASP's r²SCAN+rVV10 gave the saddles' heights over their two ends within 0.008 eV of this program's on average (1.0% of their mean size), and 0.04 eV at worst."], "outcome": "The top is a saddle that was converged on DFT's forces, with a negative curvature along its mode. DFT relaxations from its two sides gave the structures before and after it. Those could stop at 0.05 eV/Å, so either may be a shelf and no true minimum.", "top_above_the_reactants_eV": {"covered": {"rev-vdW-DF2": 0.25, "r²SCAN+rVV10": 0.21, "optB88-vdW": 0.25, "RPBE": 0.24, "range": "0.04 eV, 17% of their mean size (0.04 eV without RPBE)"}, "clean": {"rev-vdW-DF2": 0.04, "r²SCAN+rVV10": 0.02, "optB88-vdW": 0.04, "RPBE": 0.1}}, "top_above_the_free_molecule_eV": {"covered": {"rev-vdW-DF2": -2.18, "r²SCAN+rVV10": -2.95, "optB88-vdW": -2.25, "RPBE": 0.39, "range": "3.34 eV, 172% of their mean size (0.77 eV without RPBE)", "signs": "differ, but only by RPBE's"}, "clean": {"rev-vdW-DF2": -3.33, "r²SCAN+rVV10": -3.87, "optB88-vdW": -3.37, "RPBE": -1.25}}, "rise_of_the_top_from_the_clean_face_eV": {"rev-vdW-DF2": 1.16, "r²SCAN+rVV10": 0.92, "optB88-vdW": 1.12, "RPBE": 1.64, "range": "0.72 eV, 60% of their mean size (0.24 eV without RPBE)", "signs": "agree"}, "entrance": "PET-MAD pressed the molecule through the layer onto the slab and lifted it off in several ways, and DFT relaxed only the highest point of the lowest one or two, with the height of its centre held and springs that keep its bonds from stretching far, which can raise it. A point whose layer then moved by over 0.8 Å is passed over, so the easiest way in may be lower. It lay 2.2 Å from the slab, and at -0.85 eV against the free molecule in rev-vdW-DF2. So no clear barrier over the gas was seen, but the potential may hide one further in. In rev-vdW-DF2 it takes 0.9 eV/Å to hold it there, so it's on a steep slope, and the top lies elsewhere. The layer moved by up to 0.3 Å in that relaxation, so a point further in may lie higher.", "rates": {"about": "By transition-state theory, at kT/h over the highest in free energy of the top and the two sides, with no tunnelling, diffusion or count of equivalent paths. Where two fragments meet, a constant is per site, and is to be multiplied by both coverages. The adsorbate's atoms vibrate harmonically on a rigid slab, with imaginary modes and those under 50 cm⁻¹ raised to that, which understates the entropy of what is loosely bound. They leave out the layer's own vibrations and the entropy of its arrangements. The products apart have no energy here, so no rise to them is counted.", "°C": [200, 300, 400], "forward": {"rev-vdW-DF2_zero_point_change_to_the_top_eV": 0.0, "rev-vdW-DF2_prefactor_over_the_top_at_300_°C_per_s": "4.2e+12", "log10_rate_constant_per_s": {"rev-vdW-DF2": [9.9, 10.4, 10.8], "r²SCAN+rVV10": [10.4, 10.8, 11.0], "optB88-vdW": [9.9, 10.4, 10.7], "RPBE": [10.0, 10.5, 10.8], "range": [0.5, 0.4, 0.3], "range_without_RPBE": [0.5, 0.4, 0.3]}}, "from_the_gas": {"about": "Of an ideal gas that is trapped at every collision, and then either leaves or takes this step, on 15 sites a nm². It assumes a free way to where the path begins, which may be a ready hole in the layer, so the real chance may be orders of magnitude lower.", "collisions_per_site_and_s_at_10_Pa": [5100.0, 4600.0, 4300.0], "log10_chance_per_collision_if_the_way_in_is_free": {"rev-vdW-DF2": [0.0, 0.0, 0.0], "r²SCAN+rVV10": [0.0, 0.0, 0.0], "optB88-vdW": [0.0, 0.0, 0.0], "RPBE": [-12.2, -11.3, -10.6], "range": [12.2, 11.3, 10.6], "range_without_RPBE": [0.0, 0.0, 0.0]}}}, "in_rev-vdW-DF2": {"apart": {"Rh(EtCp)(CO)2*": "Rh to 3 Rh; C to 1 Rh (×2)"}, "along_the_path": {"before": {"eV_against_the_top_on_the_structures_mesh": -0.26, "parting_Rh1–C20_Å": 2.08, "bonded": "Rh to 3 Rh; C to 1 Rh (×2)"}, "top": {"eV_against_the_top_on_the_structures_mesh": 0.0, "parting_Rh1–C20_Å": 3.04, "bonded": "Rh to 3 Rh; C to 1 Rh (×2)"}, "after": {"eV_against_the_top_on_the_structures_mesh": -0.05, "parting_Rh1–C20_Å": 3.26, "bonded": "Rh to 3 Rh; C to 1 Rh (×2)"}}, "at_the_top": {"bonds_to_the_slab_Å": {"Rh1–Rh(s)": [2.54, 2.68, 3.05], "C18–Rh(s)": [1.99], "C20–Rh(s)": [1.85]}, "own_bonds_Å": {"C2–C6": 1.53, "Rh1–C9": 2.29, "C6–C9": 1.49, "Rh1–C10": 2.22, "C9–C10": 1.44, "Rh1–C12": 2.23, "C10–C12": 1.43, "Rh1–C14": 2.2, "C12–C14": 1.42, "Rh1–C16": 2.23, "C9–C16": 1.43, "C14–C16": 1.44, "Rh1–C18": 2.02, "C18–O19": 1.17, "C20–O21": 1.16}, "bader_charge_e": 0.44, "bader_charges_e": {"Rh1": 0.42, "C2": 0.03, "C6": 0.07, "C9": -0.04, "C10": -0.07, "C12": -0.07, "C14": -0.07, "C16": -0.08, "C18": 0.85, "O19": -1.07, "C20": 0.97, "O21": -1.09}, "work_function_eV": {"the_layer_alone": 6.56, "with_it": 5.18}, "wavenumbers_cm-1": "41i 38 71 79 83 91 96 136 139 155 167 229 234 272 317 337 340 356 400 415 419 429 435 463 543 545 624 758 804 841 862 882 895 937 974 1006 1035 1045 1052 1059 1192 1214 1247 1297 1339 1361 1375 1381 1415 1449 1454 1463 1841 1964 2905 2955 2988 3021 3036 3141 3148 3150 3166", "to_the_nearest_spectators_Å": ["H13–O(l) 2.08", "H5–O(l) 2.27", "H13–O(l) 2.58"], "structure_Å": "Rh1 0.00 0.00 2.00; C2 1.41 -2.91 4.38; H3 2.20 -3.40 4.97; H4 0.50 -3.52 4.48; H5 1.71 -2.93 3.33; C6 1.19 -1.49 4.88; H7 0.90 -1.50 5.94; H8 2.13 -0.91 4.83; C9 0.11 -0.72 4.18; C10 -1.03 -1.27 3.50; H11 -1.21 -2.32 3.30; C12 -1.91 -0.20 3.13; H13 -2.88 -0.31 2.65; C14 -1.27 1.02 3.48; H15 -1.67 2.02 3.31; C16 -0.02 0.70 4.12; H17 0.71 1.42 4.48; C18 2.02 -0.08 1.88; O19 2.89 -0.18 2.66; C20 0.40 3.00 1.71; O21 0.46 3.43 2.78; Rh(s) 0.31 -2.17 -0.11; Rh(s) -0.99 0.12 -0.33; Rh(s) 1.70 0.10 -0.08; Rh(s) 0.32 2.41 -0.04; O(l) -3.72 -1.46 1.13; O(l) 1.67 -3.01 1.06; O(l) -3.63 1.58 1.06"}}, "notes": ["In RPBE the reactant lies above the free molecule at this structure, so barriers and rates from that state mean little there."], "doubts": ["Some of these results are doubtful; see the notes after them."], "notes_on_the_results": {"doubts": ["On PET-MAD 13 of 112 starts of Rh(EtCp)(CO)2* on the clean face broke up, so it may split as it lands. Its state is only the lowest that stayed whole."]}, "run_times": ["a search for a fragment's layers with the learned potential PET-MAD (133 atoms): 1,316 s on 16 vCPUs (AMD EPYC).", "anneals by molecular dynamics, and relaxations with a learned potential, and not DFT (116 atoms): 147 s on one shared H100.", "relaxations with a learned potential, and not DFT (116 atoms): 1 s on one shared H100.", "rev-vdW-DF2 relaxation of a slab in our DFT code, 4 runs (116 atoms): 80 to 96 s each on 16 vCPUs (AMD EPYC).", "rev-vdW-DF2 single point on a slab in our DFT code, with a search for lower electronic states, 4 runs (116 to 137 atoms): 46 to 949 s each on 16 vCPUs (AMD EPYC).", "a search for a fragment's poses with the learned potential PET-MAD (121 atoms): 2,122 s on 16 vCPUs (AMD EPYC).", "a search for a step's saddles with the learned potential PET-MAD, 2 runs (121 to 137 atoms): 798 to 1,107 s each on 16 vCPUs (AMD EPYC).", "a search for a fragment's poses among spectators with the learned potential PET-MAD (137 atoms): 1,395 s on 16 vCPUs (AMD EPYC).", "rev-vdW-DF2 search for a saddle and its ends in our DFT code, with the learned potential PET-MAD choosing the steps (137 atoms): 5,135 s on 16 vCPUs (Intel Xeon).", "r²SCAN+rVV10 single point on a slab in our DFT code, with a search for lower electronic states, 2 runs (116 to 137 atoms): 272 to 511 s each on 16 vCPUs (AMD EPYC).", "optB88-vdW single point on a slab in our DFT code, with a search for lower electronic states, 2 runs (116 to 137 atoms): 91 to 160 s each on 16 vCPUs (AMD EPYC, Intel Xeon).", "RPBE single point on a slab in our DFT code, with a search for lower electronic states, 2 runs (116 to 137 atoms): 90 to 104 s each on 16 vCPUs (AMD EPYC, Intel Xeon).", "rev-vdW-DF2 force constants of an adsorbate by finite differences in our DFT code, 4 runs (137 atoms): 1,534 to 3,356 s each on 16 vCPUs (AMD EPYC, Intel Xeon)."]}